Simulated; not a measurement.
{"formula": "Mg6Ir5Cu", "space_group": "Cmmm", "property": "relaxed structure and formation energy", "method": {"name": "r²SCAN", "program": "our DFT code", "known_error": "On alloys and other crystals with few anions or none in our tests, it missed measured formation enthalpies by 0.05 eV per atom and volumes by 1.5% on average. Its competing phases and elements may have used any of our builds. Put on one zero, their energies agreed within 0.13 meV per atom in nine of ten, but about one magnetic run in fifty ended in another state."}, "notes": ["A learned potential took the relaxation's first steps, and DFT finished it. No distortion of lower symmetry was looked for, except any that an order of spins or orbitals brings, so the crystal may be unstable against one.", "The values with spin–orbit coupling rest on a further run, with no atom moved. All the others leave it out. In our tests on six compounds, our DFT code and VASP differed by 0.01 eV per atom on average in the coupling's effect on the formation energy.", "The hull is built from a list of measured and predicted phases of these elements, in the same method. Most of those were relaxed by a learned potential and then loosely by DFT, which in a few left the potential's cell as it was.", "In our tests the cohesive energies of 22 transition metals missed by 0.4 eV per atom on average, and a compound carries its elements' errors in proportion.", "The states at the Fermi level are averaged over about 0.1 eV.", "A label such as Mg1 counts that element's sites, in the structure's order.", "The formation energy is relative to hcp Mg, fcc Ir and fcc Cu.", "Our list of phases has no other structure of this formula, so none was compared."], "values": {"formation_energy_eV_per_atom": -0.292, "energy_above_hull_meV_per_atom": 72, "cohesive_energy_eV_per_atom": 4.44, "band_gap_eV": 0.0, "states_at_fermi_level_per_eV_per_atom": 0.47, "unenhanced_sommerfeld_coefficient_mJ_per_K2_per_mol_of_atoms": 1.11, "density_g_per_cm3": 10.97, "volume_Å3_per_atom": 14.76, "magnetic_order": "none", "formation_energy_with_spin_orbit_eV_per_atom": -0.271, "band_gap_with_spin_orbit_eV": 0.0, "states_at_fermi_level_with_spin_orbit_per_eV_per_atom": 0.55, "dimensions_of_bonding": 3, "is_polar": false, "nearest_neighbours_Å": {"Mg–Ir": 2.65, "Mg–Cu": 2.68}, "neighbours": {"Mg1": "6 Ir (2 at 2.65, 2 at 2.66 and 2 at 2.67 Å), 2 Cu at 2.68 Å and 6 Mg (4 at 3.09, 1 at 3.12 and 1 at 3.14 Å)", "Mg2": "7 Ir (2 at 2.67, 1 at 2.68 and 4 at 2.69 Å), 1 Cu at 2.70 Å and 6 Mg at 3.04 to 3.16 Å", "Ir1": "8 Mg (4 at 2.67 and 4 at 2.69 Å), 4 Ir at 3.05 Å and 2 Cu at 3.13 Å", "Ir2": "8 Mg (2 at 2.65, 4 at 2.67 and 2 at 2.68 Å) and 6 Ir (2 at 3.05, 2 at 3.12 and 2 at 3.13 Å)", "Ir3": "8 Mg (2 at 2.66 and 6 at 2.69 Å), 2 Cu at 3.05 Å and 4 Ir (2 at 3.11 and 2 at 3.13 Å)", "Cu": "8 Mg (4 at 2.68 and 4 at 2.70 Å) and 6 Ir (4 at 3.05 and 2 at 3.13 Å)"}, "lowest_mixture_of_other_formulas": [{"formula": "MgIr", "space_group": "Cmce", "share_of_atoms": 0.722, "formation_energy_eV_per_atom": -0.401, "structure_is_from": "the Materials Project"}, {"formula": "Mg2IrCu3", "space_group": "R-3m", "share_of_atoms": 0.167, "formation_energy_eV_per_atom": -0.215, "structure_is_from": "Alexandria"}, {"formula": "Mg3Ir", "space_group": "P6_3cm", "share_of_atoms": 0.111, "formation_energy_eV_per_atom": -0.35, "structure_is_from": "the Materials Project"}], "energy_above_that_mixture_meV_per_atom": 72}, "structure": {"cell": {"a": 4.342, "b": 13.032, "c": 6.26}, "sites": [["Mg", "4k", 0, 0, 0.2494], ["Mg", "8n", 0, 0.3318, 0.2477], ["Ir", "2b", 0.5, 0, 0], ["Ir", "4i", 0, 0.164, 0], ["Ir", "4j", 0, 0.1648, 0.5], ["Cu", "2c", 0.5, 0, 0.5]], "relaxed_in": "r²SCAN", "before_relaxation": {"source": "a calculated one from the Alexandria database", "space_group": "Cmmm", "cell": {"a": 4.331, "b": 13.024, "c": 6.475}, "sites": [["Mg", "4k", 0, 0, 0.2494], ["Mg", "8n", 0, 0.331, 0.2483], ["Ir", "2b", 0.5, 0, 0], ["Ir", "4i", 0, 0.1633, 0], ["Ir", "4j", 0, 0.1633, 0.5], ["Cu", "2c", 0.5, 0, 0.5]]}}, "notes_on_the_results": {"notes": ["No lower state came from starting with parallel or opposed spins."]}, "run_times": {"relaxation_and_ground_state": ["The learned potential PET-MAD, first guess at the structure, which DFT may not use (12 atoms): 14 s on 4 vCPUs (AMD EPYC).", "Our DFT code, r²SCAN single point, 8 runs (12 atoms): from 18 s (192 k-points, light settings) to 46 s (480 k-points) on 4 vCPUs (Intel Xeon), summing to 4.0 min.", "Our DFT code, r²SCAN single point, 3 runs (24 atoms, 96 k-points, spin-polarised, light settings): 10 to 12 s each on 16 vCPUs (AMD EPYC), summing to 33 s.", "Our DFT code, r²SCAN relaxation, 2 runs (12 atoms, 5 steps): 6 s (192 k-points) and 10 s (480 k-points) on 16 vCPUs (AMD EPYC).", "Our DFT code, r²SCAN single point with band energies (12 atoms, 270 k-points, bands at 204 k-points): 15 s on 16 vCPUs (Intel Xeon).", "Our DFT code, r²SCAN single point with density of states (12 atoms, 144 k-points, 1,152-point k-mesh for the density of states): 7 s on 16 vCPUs (AMD EPYC).", "Our DFT code, r²SCAN+SOC single point with density of states (12 atoms, 144 k-points, 1,152-point k-mesh for the density of states): 21 s on 16 vCPUs (AMD EPYC).", "Together these used 41 vCPU-minutes."]}}